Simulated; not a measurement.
{"formula": "Sc7Pd2TeSe", "space_group": "Imm2", "property": "Bader charges", "method": {"name": "r²SCAN, with Bader's analysis of the density", "program": "our DFT code", "known_error": "In our tests on over 100 crystals, our DFT code's and VASP's mean charges of an element differed by 0.01 e in the median, and by about 0.3 e at most, in perchlorates, where our DFT code's match a calculation with all the electrons."}, "notes": ["Sites are numbered by element in the order of the structure's list, and are given only where an element's atoms differ by 0.05 e or more.", "A Bader charge is not an oxidation state: in a salt it's usually smaller, and in an alloy it also counts how the atoms share the space.", "Our own script averages the atoms' charges, and gives any maximum of the density on a bond between two like atoms of a non-metal or metalloid to those atoms.", "Electrons between the atoms, as in an electride, count as an atom's unless the density has a maximum there.", "The values leave out spin–orbit coupling."], "structure": {"cell": {"a": 3.725, "b": 14.339, "c": 8.903}, "sites": [["Sc", "2a", 0, 0, 0], ["Sc", "4d", 0, 0.1227, 0.3944], ["Sc", "4d", 0, 0.3214, 0.6139], ["Sc", "4d", 0, 0.3542, 0.254], ["Pd", "4d", 0, 0.2407, 0.9259], ["Te", "2a", 0, 0, 0.654], ["Se", "2b", 0, 0.5, 0.7478]], "relaxed_in": "r²SCAN", "starting_structure": "a calculated one, made by putting other elements into a structure from the Materials Project or the Crystallography Open Database and relaxing it with the learned potential PET-OMat"}, "values": {"mean_charges_e": {"Sc": 1.31, "Pd": -2.91, "Te": -1.63, "Se": -1.72}, "charges_of_unlike_sites_e": {"Sc1": 1.16, "Sc2": 1.38, "Sc3": 1.25, "Sc4": 1.38}, "mean_basin_volumes_Å3": {"Sc": 14.1, "Pd": 36.2, "Te": 36.8, "Se": 29.7}}, "ground_state": {"method": "r²SCAN", "program": "our DFT code", "energy_above_hull_meV_per_atom": 25, "magnetic_order": "none"}, "run_times": {"this_property": ["Our DFT code, r²SCAN single point with Bader charges (11 atoms, 432 k-points): 22 s on 16 vCPUs (AMD EPYC)."]}}